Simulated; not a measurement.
{"formula": "PbSe2", "space_group": "Pa-3", "property": "point defect", "of": {"defect": "Pb vacancy"}, "method": {"name": "HSE06 supercell at one k-point, with the atoms held where r²SCAN+rVV10 left them after a search in PBEsol, and corrected for its size", "program": "VASP 6.6.1, with our DFT code for the band gap and the permittivities, and pydefect 0.10.1 for the correction"}, "notes": ["Charges from +2 to −4 were calculated, in a supercell of 48 atoms whose images lie 12.4 Å apart. There, at one mean-value k-point, away from Γ, VASP relaxed 28 defect structures with PBEsol, and then, with r²SCAN+rVV10, the best at each charge that the defect held. A relaxation stops, often at its first step in the second functional, once it is predicted to gain under 4 meV more in the first or 8 meV in the second, and that gain is counted. One that runs out of steps may have up to 50 meV left. The size correction (after Kumagai and Oba) uses a static permittivity of 24.", "Only the nearest neighbours are listed, so longer bonds may be left out.", "The remaining notes are on the crystal's structure and ground state.", "The ground state's two gaps alone don't show whether spin–orbit coupling has inverted the bands.", "Without spin–orbit coupling, the gap in r²SCAN+rVV10 of a compound of Pb, Bi or Po can be far wider than the real one, as it is in PbTe and Bi₂Te₃.", "With spin–orbit coupling a gap in r²SCAN+rVV10 is usually too narrow, unless the bands are inverted, so it needn't be nearer the real one than the gap without."], "caution": "Some of these results are doubtful; see the notes after them.", "values": {"host_band_gap_eV": 0.92, "stable_charges": null, "transition_levels": [{"charges": "0/-1", "above_valence_band_eV": null, "below_conduction_band_eV": null}, {"charges": "-1/-2", "above_valence_band_eV": null, "below_conduction_band_eV": null}, {"charges": "-2/-4", "above_valence_band_eV": null, "below_conduction_band_eV": null}]}, "structure": {"cell": {"a": 7.179}, "sites": [["Pb", "4a", 0, 0, 0], ["Se", "8c", 0.4048, 0.4048, 0.4048]], "relaxed_in": "r²SCAN+rVV10", "starting_structure": "a calculated one from the Open Quantum Materials Database"}, "ground_state": {"method": "r²SCAN+rVV10", "program": "our DFT code", "energy_above_hull_meV_per_atom": 67, "magnetic_order": "none"}, "repeats": [{"of": "the study of a defect in HSE06", "report": ["Where the record gives no value, any figure that this repeat has for it isn't a value either.", "Our DFT code repeated one HSE06 run for each charge that counts, on the structure that was picked from VASP's runs, with its own PAW files. Counting from the valence-band top, it has (0/−1) not settled (not settled); (−1/−2) not settled (not settled); (−2/−4) unsettled at 0.52 eV (unsettled at 0.54 eV). VASP's values are in brackets. The gap, the step from the supercell's k-point to the true valence-band top and the permittivity weren't repeated. Our DFT code's orbitals weren't examined, so VASP's runs decide which states count."], "run_times": {"this_calculation": ["Our DFT code, HSE06 single point, 3 runs (1 k-point): from 57 s (48 atoms) to 72 s (47 atoms, charged cell) on 16 vCPUs (AMD EPYC), summing to 3.3 min.", "pydefect, finite-size charge corrections, 2 runs: 2 s each on 4 vCPUs (AMD EPYC).", "Our DFT code, r²SCAN+rVV10 single point with band energies (12 atoms, 54 k-points, bands at 26 k-points): 20 s on 4 vCPUs (AMD EPYC).", "Together these used 54 vCPU-minutes."]}}], "notes_on_the_results": {"notes": ["From another starting structure this defect rearranged the whole cell, so a lower form exists, its energies are upper limits, and its levels may be wrong.", "VASP then ran HSE06 on two of the defect's structures and on the perfect cell, with the atoms held. Those are the states that were stable in r²SCAN or might become so, and the hybrid hasn't tested any other charge. The valence-band top is the perfect cell's highest level, moved by r²SCAN's step from its k-point to the true top, and the gap of 0.9 eV is HSE06's by our DFT code. These values leave out spin–orbit coupling, which narrows the ground state's gap by 0.44 eV.", "As the Fermi level rises through the gap, the defect's charge seems to go from 0 to −1, then −2, then −4. (0/−1) isn't settled: at a charge of 0, a further hole may well be held like the one before it, but this method can't show by how much. (−1/−2) isn't settled: at a charge of −1, its hole might trap itself in so polar a crystal, and no distortion that would trap it was calculated. (−2/−4) isn't settled: at a charge of −3, not every starting structure settled in the search for a distortion that traps its hole. Whatever that state's energy, the charges −2 and −4 cross 0.54 eV above the valence-band top and 0.38 eV below the conduction-band bottom. The charge of −2 may not be stable at all, since the state at a charge of −3 may lie lower. It isn't known whether the defect can turn positive.", "Counting from the valence-band top, the study from r²SCAN+rVV10's energies, in the same gap, has (0/−1) not settled; (−1/−2) not settled; (−2/−4) unsettled at 0.32 eV. Not all of that study's levels are settled.", "At a charge of −4, one Se atom nearby moves 1.0 Å towards the site, and then has 3 Se at 2.56 to 2.83 Å and 1 Pb at 3.02 Å, while 7 other Se atoms move 0.5 to 0.9 Å, and 4 atoms have between them formed 3 Se–Se bonds of 2.73 to 2.83 Å. At a charge of −2, its 6 nearest Se (at first 3.06 Å away) move by 0.1 to 0.4 Å inwards.", "At a charge of −2 and −4 at least one starting structure didn't settle, or rearranged the whole cell, and is left out. At the higher charges, the vacancy's holes can bond the anions around it in many ways. So further starting structures brought those anions together, or moved one towards the empty site. The most promising new structures, if any, were also relaxed in r²SCAN+rVV10, and count where it finds them clearly lower. A still lower one isn't ruled out. Not every starting structure settled in the search for a distortion that traps a hole at a charge of −4, so a lower state at a charge of −3 may have been missed.", "The remaining notes are on the crystal's structure and ground state.", "Another structure of this formula, one from the Materials Project in space group I4/mcm, lies 37 meV per atom below the crystal."], "on_the_method": {"known_error": "This sort of defect wasn't checked systematically, but donors' levels deeper than 0.1 eV were 0.3 eV from measured ones on average, and anion vacancies' 0.5 eV."}}, "run_times": {"this_property": ["Our DFT code, r²SCAN single point, 2 runs (12 atoms): 8 s (32 k-points) and 10 s (108 k-points) on 4 vCPUs (AMD EPYC).", "Our DFT code, r²SCAN single point with band energies, 3 runs (12 atoms, 54 k-points): from 10 s (bands at 7 k-points) to 17 s (bands at 36 k-points) on 4 vCPUs (AMD EPYC), summing to 40 s.", "Our DFT code, HSE06 single point with band energies (12 atoms, 54 k-points, bands at 2 k-points): 82 s on 16 vCPUs (AMD EPYC).", "Our DFT code, r²SCAN single point with band energies (12 atoms, 54 k-points, bands at 4 k-points): 8 s on 4 vCPUs (AMD EPYC).", "Our DFT code, r²SCAN DFPT Γ-point phonons, permittivity and Born charges with their ground state (12 atoms, 54 k-points, 6×6×6 k-mesh for the density and further k-points of its own for the field's response): 64 s on 16 vCPUs (AMD EPYC).", "pydefect, finite-size charge corrections, 28 runs: 2 to 4 s each on 4 vCPUs (AMD EPYC), summing to 73 s.", "Its runs, timed or not, include those on the perfect crystal, and the semilocal search for the defect's structures."]}}